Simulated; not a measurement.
{"film": "amorphous Ga–Zn oxide (Ga:Zn = 1:1)", "defect": "one added H", "method": "Plane-wave PAW DFT in VASP 6.6.1, with the potentials In_d, Ga_d_GW, Zn, O and H, at 450 eV, in a periodic amorphous cell of about 72 metal atoms, made self-consistent at the one k-point (¼, ¼, ¼). Each run begins with a rough one in PBEsol, which in a charged cell gives a BRMIX warning, as it starts from neutral atoms. Every run is a single point at a structure that r²SCAN relaxed in our DFT code, in a cell that a learned potential had quenched. A defect's structure is a minimum from a search about one site. It needn't be the lowest there, nor its charge the stable one. The cell has one defect for about 100 O, and a uniform background cancels any charge. Its O are matched to the perfect film's by the least movement, which also names any vacant site, and a distance from the defect is from the nearest of that site and its H. r²SCAN and LAK are meta-GGAs, and HSE06 is a screened hybrid. A shift is a core electron's binding energy, as XPS sees it, less its element's mean in the perfect cell. An initial-state shift has no hole, and is that of the depth of r²SCAN's 1s level, for the metals too. A shift with the hole comes from the cost in total energy of taking an electron from one atom's O 1s, In 3d, Ga 2p or Zn 2p shell and out of the cell, while the valence electrons relax, without spin, and the atoms and the other core electrons are held. That cost less the 1s level's depth is set against its mean over eight O, or two atoms of that metal, drawn at random from the perfect cell, and the difference is added to the initial-state shift. A defect's cell is aligned with the perfect one on the levels of the half of the atoms that lie furthest from the defect. The atoms described are any hydroxyl's O, the nearest metal to any H on metal and, where electrons are trapped, the nearby metal or pair of metals whose spheres gain most s electrons in r²SCAN. Beside an H, those must also match the metals that hold the electrons in our DFT code. If that leaves no O or no metal, the most changed one is added, which is that within 4 Å whose 1s level the defect moves most, up or down. In, Ga and Zn count as bonded to O within 2.65, 2.35 and 2.5 Å, and to H within 2.45, 2.2 and 2.25, and H to O within 1.3.", "film's_making": "The film is modelled by 8 cubic, periodic and stoichiometric cells of 162 atoms, with no surface and no hydrogen of their own. A learned potential cooled each from a melt, at 10 K/ps from 1,900 to 700 K, at no pressure. r²SCAN relaxed the cells to zero pressure, though a cube keeps a shear stress of about 1 GPa, and aged them: it put a vacancy (neutral, and +2) or a proton at each O, or a hydride beside each metal atom, relaxed, undid that and relaxed again, and kept any form that was over 0.04 eV lower with no O–O or metal–metal bond. A wider search can still find lower ones. A sputtered or ALD film isn't made so, and its structure may differ.", "known_errors": "An initial-state shift can have the wrong sign beside a defect: in our first 450 or so defects, r²SCAN's hole added 0.4 to 1.0 eV at a hydroxyl, and took 0.3 to 1.0 eV from a metal with trapped electrons, 0.2 ± 0.1 from a hydride's metal and 0.1 ± 0.2 from an O beside a vacancy. Beside a charged defect that was alone, with no free carriers, the shifts would be roughly 0.2 eV higher for each positive charge and lower for each negative one, which can be 100% of them, and that isn't added. The few drawn atoms leave the zero of the shifts with a hole unsure by about 0.04 eV, or 8% of a shift of 0.5 eV. In five defects' cells, a cutoff of 600 eV or four k-points moved r²SCAN's shifts by at most 0.01 eV, or 2% of their mean size. Between gases, such shifts were within about 5% of those of PySCF with all electrons, though each metal had only two or three gases. No larger cell was tried, and no second code has repeated a film.", "lab_check": "Against hydroxyls' measured O 1s shifts in eight crystalline hydroxides and oxyhydroxides, r²SCAN's were 14% (0.16 eV) off on average, mostly too small, which passes our bar of 25%. LAK's and HSE06's were 12% off. In amorphous InGaZnO₄, ZnGa₂O₄ and ZnAl₂O₄, seven separations of O 1s from a metal's line, less the same in that metal's own oxide, were 92% (0.23 eV) off in r²SCAN, which misses that bar, though the sources themselves scatter by 0.1 to 0.3 eV. The shifts of metal–metal bonds in GaSe and InSe had the right sign and were 33% too small, but are too few for a test. No shift at a vacancy or a hydride was checked.", "series": "XPS shifts: added H atoms in amorphous Ga–Zn oxide (Ga:Zn = 1:1)", "cell": {"name": "cell 2, site 155", "atoms_with_no_defect": "Ga36 Zn36 O90", "side_Å": 12.53, "film's_density_g/cm³": 5.17}, "charge": "−1", "hydrogen_is": "H on metal", "atoms_within_4_Å_of_the_defect_or_described_below,_by_their_numbers_in_this_cell,_xyz_in_Å": "H 162: 0.00 0.00 0.00; Ga 28: 0.08 1.44 0.60; Zn 65: 2.38 0.05 -0.41; O 133: -1.73 -1.83 -0.27; O 139: 1.83 1.88 -0.01; O 101: 1.77 -0.85 -2.03; O 112: -1.27 2.54 -0.04; O 155: 0.04 1.56 2.43; O 123: -2.47 0.66 -1.43; Ga 10: -2.02 -1.09 -1.90; O 156: 2.59 -0.58 1.43; O 130: 0.35 -2.23 2.14; Ga 15: -1.42 2.12 -2.01; Zn 70: 1.56 0.46 2.83; Zn 66: -0.95 -3.06 0.95; Ga 24: 0.79 -2.40 -2.33; Zn 52: -3.07 -1.25 1.06; Zn 71: 1.17 0.47 -3.42; O 154: -0.61 1.17 -3.41; O 143: -0.77 -1.81 -3.08; Ga 18: 2.14 -2.28 1.92; Zn 69: -3.50 1.31 0.11; Zn 68: -1.85 1.15 3.07; O 110: 0.82 -3.67 -1.00; O 145: -3.47 0.48 1.87", "about_this_form": ["This form came from a search for H on metal, which usually isn't the lowest at this charge: in r²SCAN a hydroxyl beside a metal–metal bond is often lower."], "atoms": [{"line": "O 1s of atom 139", "is": "the most changed O within 4 Å", "neighbours_(and_how_many_O_each_metal_has)": "Ga at 1.83 Å (4 O), Ga at 1.91 Å (3 O), Zn at 1.95 Å (4 O)", "from_the_defect_Å": 2.62, "in_the_perfect_film": "Ga at 1.84 Å (4 O), Ga at 1.87 Å (4 O), Zn at 1.95 Å (4 O)", "moved_from_there_Å": 0.05, "initial-state_shift_in_r²SCAN_eV": -0.03, "of_which_the_change_from_the_perfect_film_eV": -0.48, "shift_with_the_hole_eV": {"r²SCAN": 0.02, "LAK": 0.07, "HSE06": 0.03}}, {"line": "Ga 2p of atom 28", "is": "the nearest metal to an H on metal", "neighbours": "O at 1.83, 1.85 and 1.91 Å; H at 1.56 Å; nearest metal Zn at 2.85 Å", "from_the_defect_Å": 1.56, "in_the_perfect_film": "O at 1.76, 1.83, 1.84 and 1.96 Å; nearest metal Ga at 2.73 Å", "moved_from_there_Å": 0.81, "initial-state_shift_in_r²SCAN_eV": -0.27, "of_which_the_change_from_the_perfect_film_eV": -0.28, "shift_with_the_hole_eV": {"r²SCAN": -0.38, "LAK": -0.39, "HSE06": -0.42}}], "other_atoms_within_4_Å": {"columns": "the atom (and its neighbours), its distance from the defect in Å, its initial-state shift in r²SCAN, and the change in that from the perfect film, in eV", "rows": ["Zn 65 (4 O) 2.41 0.35 -0.07", "O 133 (GaZn2) 2.53 -0.83 -0.11", "O 101 (GaZn3) 2.82 0.36 -0.03", "O 112 (Ga3) 2.84 -0.28 -0.16", "O 155 (GaZn2) 2.89 -0.32 0.10", "O 123 (Ga2Zn) 2.93 -0.47 0.01", "Ga 10 (4 O) 2.98 -0.34 0.02", "O 156 (GaZn3) 3.01 0.01 -0.01", "O 130 (Ga2Zn) 3.11 -0.35 0.03", "Ga 15 (5 O) 3.24 -0.37 0.03", "Zn 70 (4 O) 3.26 -0.12 0.19", "Zn 66 (4 O) 3.34 -0.49 -0.02", "Ga 24 (4 O) 3.44 0.21 0.04", "Zn 52 (4 O) 3.48 -0.30 0.04", "Zn 71 (4 O) 3.65 0.00 0.06", "O 154 (GaZn2) 3.65 -0.51 0.00", "O 143 (Ga2Zn) 3.66 0.32 0.04", "Ga 18 (4 O) 3.67 0.00 0.03", "Zn 69 (4 O) 3.74 0.14 0.00", "Zn 68 (5 O) 3.76 -0.44 0.16", "O 110 (Ga2Zn) 3.89 0.38 -0.04", "O 145 (Zn4) 3.97 0.16 0.03"]}, "initial-state_shifts_in_r²SCAN_of_the_cell's_90_O": {"mean_change_from_the_perfect_film_of_the_12_within_4_Å_eV": -0.05, "greatest_eV": {"here": 0.85, "at_the_same_sites_in_the_perfect_film": 0.87}, "number_over_+0.8_eV": {"here": 1, "at_the_same_sites_in_the_perfect_film": 2}}, "rough_addition_to_the_shifts_beside_the_defect_if_it_were_alone,_with_no_background_or_free_carriers,_as_a_point_charge_in_the_film's_calculated_static_permittivity_eV": -0.25, "mean_seconds_for_one_hole_on_16_vCPUs,_with_the_last_two_starting_from_r²SCAN's_orbitals": {"the start in PBEsol": 266, "r²SCAN": 376, "LAK": 394, "HSE06": 2976}, "run_times": ["r²SCAN ground state, with core levels and field gradients, in VASP, 2 runs (162 to 163 atoms): 400 to 779 s each on 16 vCPUs (AMD EPYC, Intel Xeon).", "single points with a core hole in r²SCAN, then LAK, then HSE06, in VASP, 2 runs (163 atoms): 3,878 to 4,149 s each on 16 vCPUs (AMD EPYC, Intel Xeon).", "LAK ground state, with core levels and field gradients, in VASP (163 atoms): 696 s on 16 vCPUs (AMD EPYC).", "HSE06 ground state, with core levels and field gradients, in VASP (163 atoms): 3,881 s on 16 vCPUs (AMD EPYC)."]}